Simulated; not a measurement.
{"formula": "SrRhAsO6", "space_group": "P312", "property": "refractive index and optical absorption", "method": {"name": "r²SCAN by independent particles, moved to HSE06's gap, without excitons, local fields, phonons or spin–orbit coupling", "program": "dft", "known_error": "We have no test on magnets, and in our tests on 54 other crystals with direct gaps over 1.2 eV, it missed the refractive index measured below the gap by 3% on average."}, "notes": ["The onsets share the error of HSE06's gap. In our one test on a magnet of a 4d or 5d metal HSE06's gap was about 2 eV wider than the measured one, and in 44 magnetic insulators of 3d metals it missed by 0.7 eV on average.", "The remaining notes are on the crystal's structure and ground state.", "r²SCAN can choose the wrong magnetic order, or give one to a crystal that really has none."], "caution": "Some of these results are doubtful; see the notes after them.", "values": {"refractive_index_at_long_wavelengths": 2.5, "electronic_permittivity": 6.31, "refractive_index_at_589_nm": 1.83, "refractive_index_at_589_nm_by_polarisation": {"across c": 1.56, "along c": 2.38}, "birefringence_at_long_wavelengths": 0.577, "birefringence_at_589_nm": 0.828, "abbe_number": null, "onset_of_direct_absorption_at_1_per_μm_eV": 1.48, "onset_above_band_gap_eV": 0.0, "onset_of_direct_absorption_at_10_per_μm_eV": 1.49, "direct_absorption_at_589_nm_per_μm": 14, "efficiency_of_an_ideal_solar_cell_0.5_μm_thick_by_direct_absorption_percent": 31.9}, "structure": {"cell": {"a": 5.034, "c": 5.398}, "sites": [["Sr", "1a", 0, 0, 0], ["Rh", "1d", "1/3", "2/3", 0.5], ["As", "1f", "2/3", "1/3", 0.5], ["O", "6l", 0.3897, 0.0164, 0.3043]], "relaxed_in": "r²SCAN", "starting_structure": "a calculated one from the Alexandria database"}, "ground_state": {"method": "r²SCAN", "program": "dft", "energy_above_hull_meV_per_atom": 89, "magnetic_order": "antiferromagnetic"}, "notes_on_the_results": {"notes": ["Every transition is moved up by 1.22 eV, which makes the least direct gap 1.48 eV, as in HSE06. That is also its band gap.", "The transition across r²SCAN's least direct gap is weak: its Kane energy 2|p|²/m is 0.09 eV, as a mean over polarisations (0.14 across c and 0.00 along c). No transition at that point up to 3.0 eV higher has a mean Kane energy of 1 eV. But absorption is strong just above that gap, so the transition across the least direct gap doesn't describe the edge.", "Some polarisation reaches 1 per μm at 1.48 eV, and at 2.00 eV all of them do, a spread of 0.52 eV. By axis, it is first reached at 1.48 eV across c and 2.00 eV along c.", "Up to 8 eV, the mean ε₂, smoothed by 0.1 eV, has peaks of 7.3 at 1.6 eV, 5.0 at 3.0 eV, 2.4 at 4.9 eV and 6.6 at 6.1 eV.", "Light of 589 nm lies above the direct gap, so the index there is the real part of a complex one, which we haven't tested and which can change fast with the wavelength. The mean index rises by 0.2640 from 656 to 486 nm, for an Abbe number of 3.2, which doesn't count, since the crystal absorbs at or near those wavelengths.", "The mean indices, the absorption, its onsets and the efficiency are from n and k averaged over the three principal polarisations, whose permittivities are the eigenvalues of the complex tensor. The electronic permittivity is the mean of those eigenvalues in the static limit, and so needn't be the mean index squared. At 589 nm the three polarisations have indices of 1.56, 1.56 and 2.38, and coefficients 4πk/λ of 19, 19 and 2.5 per μm. Where the polarisations differ much, a real film or powder can be far from their mean, depending on its grains' size and orientation.", "Sunlight (AM1.5G) offers 29.5 mA/cm² above the band gap of 1.48 eV, of which a film 500 nm thick on a mirror, with no reflection at its front, absorbs 29.2. With only the radiative loss of a perfect absorber with that gap, a film's efficiency would be 31.9%. That is as uncertain as the absorption near the edge.", "The shift exceeds the gap that it corrects, so the strength of the absorption near the edge is uncertain. Where that absorption is strong, the index is uncertain too, even at long wavelengths. In a magnet one shift for all transitions is crude, and those within an ion's own shell, which colour many such crystals, are missing.", "HSE06 can hold up moments and open a false gap in a compound of a 4d or 5d metal that is really a metal, as many ruthenates and molybdates are.", "The remaining notes are on the crystal's structure and ground state.", "Without a U, the gap in r²SCAN of a compound with moments on an open d shell can be several times too narrow.", "The ground state leaves out spin–orbit coupling, which is strong on Rh, and can change or remove the moments, and with them the order and any gap."]}, "run_times": {"this_property": ["HSE06 single point with band energies (18 atoms, 32 k-points, bands at 2 k-points, spin-polarised): 76 s on 16 vCPUs (AMD EPYC).", "r²SCAN single point with independent-particle optics, 2 runs (18 atoms, 256 k-points, spin-polarised): 23 s (1 k-point for the optics, 41 empty bands) and 7.6 min (73 empty bands, k·p interpolation between the k-points) on 16 vCPUs (AMD EPYC).", "Together these used 2.5 vCPU-hours."]}}